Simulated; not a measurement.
{"film": "amorphous AlN", "gas": "H₂S", "bond": "Al–N", "reaction": "Al–N + H₂S → Al–SH + H–N", "method": "Plane-wave PAW DFT in VASP 6.6.1, at Γ, in fixed periodic cells with one molecule and no spin. The learned potential PET-MAD, with D3(BJ), proposed paths from each bond's roomiest sides, chose the bonds that DFT repeats, and chose the optimiser's steps. r²SCAN+rVV10 converged every minimum and saddle on its own forces at 400 eV, and relaxed down both sides of each saddle. Vibrations, and the energies that an outcome or a doubt quotes, are also at those settings. The other energies are single points at those structures, at 600 eV and with harder PAW datasets for most non-metals, in r²SCAN+rVV10, r²SCAN, rev-vdW-DF2 and PBE0-D3(BJ), of which the last three may prefer other structures. The top and the products were also tried as a triplet and with opposed spins, in r²SCAN+rVV10.", "cells": "The film is modelled by 6 periodic cells, with no surface, which were chosen from 12 for a low energy and a wide gap. First the learned potential PET-MAD-S 1.6 quenched them from the melt at a median of about 100 K/ps, with springs to keep hot anions from pairing. r²SCAN, in an earlier build of our DFT code, then aged each by keeping whichever of over 100 local disturbances lowered it, and r²SCAN+rVV10 relaxed it to zero stress. This record uses 3 of them, with their atoms relaxed again in VASP.", "atoms_in_a_cell": {"Al": 54, "N": 54}, "check_against_measurements": "These reactions missed our check against the literature, which is thin, and covers only H₂O and H₂ at Si–O, Ge–O, Si–Si and Si–N. With zero-point energies, r²SCAN+rVV10's lowest energies of reaction were 0.5 to 1.6 eV under four measured enthalpies, in silica, a sodium silicate and amorphous silicon, with one sign right. That mean error of 1.1 eV, or 530% of their size, misses both our first mark of 35% and the looser 0.3 eV that replaced it. Looking afterwards, we found each measured value between our lowest and typical ones, so these quickly made cells' most strained bonds are probably weaker than those that such measurements see. Only two of three measured orders were right, as H₂ came out harder to free from silicon than from its nitride. Two barriers met their mark of 25% on average, which says little: H₂'s release from silicon was 36% too high, and SiO₂'s typical barrier for H₂O matched a value that a model only extrapolates from the growth of cracks.", "known_errors": "In 14 such reactions of small molecules, all four functionals put the top too low against CCSD(T), by 0.16 to 0.23 eV on average (12 to 18%). So their agreement doesn't bound the error, and a rate may be 10³ to 10⁴ times too high at 25 °C, though tunnelling would raise the true one. Their energies of reaction were 0.03 to 0.05 eV off (4 to 8%). At 26 bonds in films, none of them a sulphide or selenide, our second DFT code agreed in r²SCAN+rVV10 to about 0.01 eV (1 to 2%). So did a 2×2×2 mesh, but for In₂O₃ and silicon's Si–Si, where it was 0.05 to 0.08 eV higher (3 to 13%). The search can miss the molecule's lowest pose near a bond, which leaves a barrier too low. The rest is by the learned potential. In a cell twice as wide, tops moved by 0.05 eV on average (3%) and products by 0.08 eV (13%), mostly down. The choice of random bonds leaves a typical value unsure by about 0.2 eV (11% of a top, and 27% of an energy of reaction), and a lowest value depends on these cells' few most strained bonds. The search is less sure in a film with a metal. In three of six such cases, twice the effort found a top or products 0.3 to 0.4 eV lower (about half the lowest values' mean size). It moved medians by up to 0.4 eV (45% of their mean size) for H₂O, and by up to 1.9 eV (160%) for HBr in Al₂O₃, so a large molecule's typical values in a dense film mean little.", "definitions": "The molecule H–Y splits across one of the film's bonds M–X, to give M–Y and X–H. Here M is Al, X is N, and Y is the molecule's S. At a metal, Y usually ends among several cations, of which M is only one and needn't be the nearest, so a film's different bonds can give much the same products. Energies over the free gas include the strain of making room in a cell of fixed volume, which a surface would spare, and which can outweigh the bonds' own energies in a dense film or for a large molecule. The molecule reacts alone, inside the film. A second molecule, a surface, a charge or a radical can lower the barrier greatly. Other reactions, as where H goes to an atom that isn't bonded to M, weren't searched, and may be easier or end lower. These products too may lie lower once they have moved further apart. The top is the path's highest saddle, and the barrier counts from the lowest minimum found before it, which is usually the intact molecule near the bond or bound to M. Its way through the film to that minimum isn't included, and may be the slower step. The potential also proposed other forms of the molecule and of the products near the path's two ends, and the ways between those and the path weren't followed. The energy of reaction is that of the products' lowest form found. Where the film relaxed lower once the gas was taken away, energies count from that. Rates are for one bond, by harmonic transition-state theory, with no tunnelling or back reaction. Only the molecule, M, X and X's own H vibrate, none more softly than 60 cm⁻¹. A prefactor goes with the barrier as given, and so holds the zero-point term. The rate at 1 bar is the rate once there times the chance that a molecule is there, in equilibrium with an ideal gas, and free energies have each gas at 1 bar. The film needn't last at these temperatures.", "search": "The cells have 648 such bonds. The potential searched 24 at random, and 24 more whose tops or products were their cell's lowest in a quicker look at the rest. At the random ones it found other bonds reacting too or instead at 11, the molecule falling apart once it was put there at 5, products that didn't last at 3, the molecule splitting at another bond first at 2, a saddle at 2 and no path at 1. Those counts aren't DFT's.", "summary_eV": {"the lowest top over the free gas": {"r²SCAN+rVV10": 1.87, "r²SCAN": 2.3, "rev-vdW-DF2": 1.84, "PBE0-D3(BJ)": 1.39, "note": "Of the 5 bonds studied, the molecule falls apart with no barrier once it's put there at 2 and falls apart from a start with the bond already open at 1. The lowest start from which it falls apart lies about 5.3 eV over the free gas, in r²SCAN+rVV10. M and X stay bonded."}, "the barrier at the bond with the lowest top": {"r²SCAN+rVV10": 0.59, "r²SCAN": 0.59, "rev-vdW-DF2": 0.59, "PBE0-D3(BJ)": 0.61, "note": "Of the 5 bonds studied, the molecule falls apart with no barrier once it's put there at 2 and falls apart from a start with the bond already open at 1. M and X stay bonded."}, "the lowest energy of reaction": {"r²SCAN+rVV10": 0.27, "r²SCAN": 0.68, "rev-vdW-DF2": 0.37, "PBE0-D3(BJ)": -0.32, "note": "M and X stay bonded."}, "a typical top over the free gas": {"note": "Of the 3 typical bonds studied, the molecule falls apart with no barrier once it's put there at 2 and falls apart from a start with the bond already open at 1."}, "a typical barrier": {"note": "None is given at a metal, where it would mostly measure dragging a bound molecule from another cation to a crowded bond."}, "a typical energy of reaction": {"r²SCAN+rVV10": 3.87, "r²SCAN": 4.26, "rev-vdW-DF2": 3.83, "PBE0-D3(BJ)": 3.17, "note": "It's over 3 bonds. The potential found a path of this reaction's own at only 7 of 24 random bonds. M and X stay bonded at 2 of them."}}, "methods_agree_on": {"the sign of the lowest energy of reaction": false, "the sign of a typical energy of reaction": true, "the order of the bonds' tops": true, "the order of their energies of reaction": true}, "bonds": [{"cell": 1, "atoms_M_and_X": [10, 105], "chosen_for": "being typical", "outcome": "Once put beside the bond, the molecule falls apart with no barrier. It was let go from a structure that the potential had relaxed with the molecule held together, which is no minimum, and which r²SCAN+rVV10 at 400 eV puts about 5.6 eV over the free gas. The products' lowest form is 1.40 eV under the path's own end. M and X stay bonded in the products.", "over_the_free_gas_and_the_bare_film_eV": {"products": {"r²SCAN+rVV10": 3.53, "r²SCAN": 3.92, "rev-vdW-DF2": 3.49, "PBE0-D3(BJ)": 2.82}}, "r²SCAN+rVV10": {"zero-point_energies_to_add_eV": {"products": 0.2}, "bare_film": {"M's_neighbours_Å": "N 1.87, N 1.88, N 1.89, N 1.91", "X's_neighbours_Å": "Al 1.78, Al 1.80, Al 1.87", "angles_at_X_from_M_degrees": [110, 114], "distances_Å": {"M–X": 1.87}, "Bader_charges": {"M": 2.41, "X": -2.34}, "gap_at_Γ_eV": {"r²SCAN+rVV10": 2.92, "PBE0-D3(BJ)": 4.45}}, "products": {"distances_Å": {"M–X": 2.07, "M–Y": 2.33, "Y–H": 3.68, "X–H": 1.03}, "Bader_charges": {"M": 2.42, "X": -2.02, "Y": -0.85, "H": 0.39}, "Y's_neighbours_Å": "H 1.34, Al 2.20, Al 2.33, Al 2.47, Al 2.94", "other_bonds_changed": {"made": {"Al–S(Y)": 2, "Al–N": 2}, "parted": {"Al–N": 2}}, "gap_at_Γ_eV": {"r²SCAN+rVV10": 2.31, "PBE0-D3(BJ)": 3.78}}, "atoms_about_M_in_the_products_Å": "Al(M) 0.00 0.00 0.00; N -0.79 -0.75 1.50; N 1.09 -1.48 -0.54; N 1.67 0.95 0.01; N(X) -1.34 0.68 -1.42; S(Y) -0.60 2.11 0.78; H(H) -1.68 -0.16 -1.90; H 0.58 2.31 1.37; Al 2.59 -0.37 -0.88; Al -0.13 1.54 -2.59; Al 1.97 2.68 -0.51; Al -2.91 1.83 -1.02; Al -1.19 2.03 2.90; N 0.55 0.20 -3.77; N -0.56 -2.58 -3.06; Al -2.21 -2.72 -2.12; N -3.21 2.64 0.54; N -3.36 -1.23 -2.42; Al -2.18 3.97 1.18; N -1.05 3.88 2.72; Al -3.18 -0.21 -3.85", "rates": {"25 °C": {"free_energy_of_reaction_eV": 4.24}, "400 °C": {"free_energy_of_reaction_eV": 4.93}, "900 °C": {"free_energy_of_reaction_eV": 5.82}}}}, {"cell": 1, "atoms_M_and_X": [54, 65], "chosen_for": "being typical", "outcome": "Once put beside the bond, the molecule falls apart with no barrier. It was let go from a structure that the potential had relaxed with the molecule held together, which is no minimum, and which r²SCAN+rVV10 at 400 eV puts about 5.3 eV over the free gas. M and X stay bonded in the products.", "over_the_free_gas_and_the_bare_film_eV": {"products": {"r²SCAN+rVV10": 3.63, "r²SCAN": 4.02, "rev-vdW-DF2": 3.61, "PBE0-D3(BJ)": 2.91}}, "r²SCAN+rVV10": {"zero-point_energies_to_add_eV": {"products": 0.21}, "bare_film": {"M's_neighbours_Å": "N 1.86, N 1.89, N 1.90, N 1.98", "X's_neighbours_Å": "Al 1.85, Al 1.90, Al 1.92, Al 1.95", "angles_at_X_from_M_degrees": [112, 116, 121], "distances_Å": {"M–X": 1.9}, "Bader_charges": {"M": 2.41, "X": -2.4}, "gap_at_Γ_eV": {"r²SCAN+rVV10": 2.92, "PBE0-D3(BJ)": 4.45}}, "products": {"distances_Å": {"M–X": 1.9, "M–Y": 2.6, "Y–H": 2.2, "X–H": 1.03}, "Bader_charges": {"M": 2.43, "X": -2.02, "Y": -0.78, "H": 0.37}, "Y's_neighbours_Å": "H 1.34, Al 2.18, Al 2.60, Al 2.71, Al 2.75, Al 2.85", "other_bonds_changed": {"made": {"Al–S(Y)": 2, "Al–N": 3}, "parted": {"Al–N(X)": 1, "Al–N": 1}}, "gap_at_Γ_eV": {"r²SCAN+rVV10": 2.12, "PBE0-D3(BJ)": 3.6}}, "atoms_about_M_in_the_products_Å": "Al(M) 0.00 0.00 0.00; N -0.39 0.84 -1.64; N 1.04 -1.58 0.00; N(X) 0.65 1.15 1.36; N -1.89 0.01 0.40; H(H) 1.53 1.42 0.89; S(Y) 2.26 0.70 -1.06; Al -1.99 1.39 -1.01; Al -0.74 -0.49 -2.86; Al 1.98 -1.90 -1.75; Al 1.27 0.44 3.00; H 3.29 0.24 -0.34; Al 0.36 2.35 -2.38; Al -0.01 2.57 2.35; N -1.71 2.09 2.64; N 2.97 -0.14 2.39; N 1.72 1.68 -3.59; Al 3.14 0.40 -3.03; Al 2.74 3.40 -0.74; N 0.88 2.04 3.93; Al 3.84 1.47 1.89; N 3.98 2.16 0.24; N 3.72 -1.32 -2.36", "rates": {"25 °C": {"free_energy_of_reaction_eV": 4.34}, "400 °C": {"free_energy_of_reaction_eV": 5.04}, "900 °C": {"free_energy_of_reaction_eV": 5.93}}}}, {"cell": 2, "atoms_M_and_X": [8, 87], "chosen_for": "a low top and low products", "outcome": "The path has one saddle. M and X stay bonded in the products.", "over_the_free_gas_and_the_bare_film_eV": {"before the top": {"r²SCAN+rVV10": 1.28, "r²SCAN": 1.7, "rev-vdW-DF2": 1.25, "PBE0-D3(BJ)": 0.78}, "top": {"r²SCAN+rVV10": 1.87, "r²SCAN": 2.3, "rev-vdW-DF2": 1.84, "PBE0-D3(BJ)": 1.39}, "products": {"r²SCAN+rVV10": 0.27, "r²SCAN": 0.68, "rev-vdW-DF2": 0.37, "PBE0-D3(BJ)": -0.32}}, "barrier_eV": {"r²SCAN+rVV10": 0.59, "r²SCAN": 0.59, "rev-vdW-DF2": 0.59, "PBE0-D3(BJ)": 0.61}, "r²SCAN+rVV10": {"zero-point_energies_to_add_eV": {"before the top": 0.14, "top": 0.06, "products": 0.21}, "top's_imaginary_wavenumber_with_the_rest_of_the_film_held_per_cm": 712, "bare_film": {"M's_neighbours_Å": "N 1.81, N 1.85, N 1.86, N 1.97", "X's_neighbours_Å": "Al 1.81, Al 1.83, Al 1.86, Al 2.17", "angles_at_X_from_M_degrees": [86, 109, 126], "distances_Å": {"M–X": 1.81}, "Bader_charges": {"M": 2.39, "X": -2.38}, "gap_at_Γ_eV": {"r²SCAN+rVV10": 2.69, "PBE0-D3(BJ)": 4.21}}, "before the top": {"distances_Å": {"M–X": 1.83, "M–Y": 2.42, "Y–H": 1.37, "X–H": 3.02}, "Bader_charges": {"M": 2.41, "X": -2.37, "Y": -0.28, "H": -0.02}, "Y's_neighbours_Å": "H 1.35, H 1.37, Al 2.40, Al 2.42, Al 2.77, Al 2.89", "other_bonds_changed": {"made": {"Al–S(Y)": 1}}, "gap_at_Γ_eV": {"r²SCAN+rVV10": 2.82, "PBE0-D3(BJ)": 4.33}}, "top": {"distances_Å": {"M–X": 1.81, "M–Y": 2.46, "Y–H": 1.48, "X–H": 1.65}, "Bader_charges": {"M": 2.42, "X": -2.22, "Y": -0.52, "H": 0.18}, "other_bonds_changed": {"made": {"Al–S(Y)": 1}, "parted": {"Al–N(X)": 1}}, "gap_at_Γ_eV": {"r²SCAN+rVV10": 2.81, "PBE0-D3(BJ)": 4.31}}, "products": {"distances_Å": {"M–X": 1.85, "M–Y": 2.35, "Y–H": 2.74, "X–H": 1.03}, "Bader_charges": {"M": 2.42, "X": -2.01, "Y": -0.88, "H": 0.36}, "Y's_neighbours_Å": "H 1.35, Al 2.25, Al 2.35, Al 2.68, Al 2.86, Al 2.90", "other_bonds_changed": {"made": {"Al–S(Y)": 2}, "parted": {"Al–N(X)": 1}}, "gap_at_Γ_eV": {"r²SCAN+rVV10": 2.76, "PBE0-D3(BJ)": 4.26}}, "atoms_about_M_at_the_top_Å": "Al(M) 0.00 0.00 0.00; N(X) 1.36 0.74 -0.94; N -1.40 1.20 -0.12; N -0.44 -1.86 0.18; N 0.12 0.12 1.93; H(H) 0.72 -0.56 -1.72; S(Y) -0.63 -0.93 -2.19; Al -1.59 0.96 1.66; Al -0.87 -1.43 1.89; Al -0.39 2.79 -0.52; Al 2.81 1.02 0.12; Al -2.78 0.46 -1.13; H -0.42 -0.17 -3.29; Al 1.71 1.03 -2.74; N 1.75 -3.22 -1.57; N -2.71 0.85 -3.00; N 4.19 -0.07 -0.44; N 2.42 -0.56 -3.41; Al 1.62 -2.33 -3.29; Al -1.46 -2.88 -3.21; Al -2.58 -0.37 -4.33; N -0.01 -2.67 -4.33", "rates": {"25 °C": {"log10_prefactor_per_s": 14.1, "log10_rate_once_there_per_s": 4.1, "log10_rate_at_1_bar_per_s": -28.4, "its_range_over_the_methods": [-35.6, -20.3], "free_energy_of_reaction_eV": 0.98}, "400 °C": {"log10_prefactor_per_s": 13.6, "log10_rate_once_there_per_s": 9.2, "log10_rate_at_1_bar_per_s": -10.4, "its_range_over_the_methods": [-13.6, -6.8], "free_energy_of_reaction_eV": 1.67}, "900 °C": {"log10_prefactor_per_s": 13.5, "log10_rate_once_there_per_s": 10.9, "log10_rate_at_1_bar_per_s": -4.1, "its_range_over_the_methods": [-5.9, -2.0], "free_energy_of_reaction_eV": 2.57}}}}, {"cell": 2, "atoms_M_and_X": [28, 72], "chosen_for": "a low top", "outcome": "The path has one saddle. M and X stay bonded in the products.", "over_the_free_gas_and_the_bare_film_eV": {"before the top": {"r²SCAN+rVV10": 1.28, "r²SCAN": 1.7, "rev-vdW-DF2": 1.25, "PBE0-D3(BJ)": 0.78}, "top": {"r²SCAN+rVV10": 1.95, "r²SCAN": 2.37, "rev-vdW-DF2": 1.95, "PBE0-D3(BJ)": 1.46}, "products": {"r²SCAN+rVV10": 0.58, "r²SCAN": 1.0, "rev-vdW-DF2": 0.65, "PBE0-D3(BJ)": 0.01}}, "barrier_eV": {"r²SCAN+rVV10": 0.67, "r²SCAN": 0.67, "rev-vdW-DF2": 0.7, "PBE0-D3(BJ)": 0.68}, "r²SCAN+rVV10": {"zero-point_energies_to_add_eV": {"before the top": 0.15, "top": 0.09, "products": 0.21}, "top's_imaginary_wavenumber_with_the_rest_of_the_film_held_per_cm": 651, "bare_film": {"M's_neighbours_Å": "N 1.84, N 1.84, N 1.85, N 2.12", "X's_neighbours_Å": "Al 1.84, Al 1.92, Al 1.94, Al 1.98", "angles_at_X_from_M_degrees": [87, 119, 125], "distances_Å": {"M–X": 1.84}, "Bader_charges": {"M": 2.4, "X": -2.4}, "gap_at_Γ_eV": {"r²SCAN+rVV10": 2.69, "PBE0-D3(BJ)": 4.21}}, "before the top": {"distances_Å": {"M–X": 1.86, "M–Y": 2.41, "Y–H": 1.37, "X–H": 2.61}, "Bader_charges": {"M": 2.41, "X": -2.38, "Y": -0.27, "H": -0.02}, "Y's_neighbours_Å": "H 1.35, H 1.37, Al 2.41, Al 2.42, Al 2.77, Al 2.90", "other_bonds_changed": {"made": {"Al–S(Y)": 1}}, "gap_at_Γ_eV": {"r²SCAN+rVV10": 2.82, "PBE0-D3(BJ)": 4.33}}, "top": {"distances_Å": {"M–X": 1.9, "M–Y": 2.57, "Y–H": 1.41, "X–H": 1.53}, "Bader_charges": {"M": 2.41, "X": -2.26, "Y": -0.46, "H": 0.09}, "other_bonds_changed": {"made": {"Al–S(Y)": 1}}, "gap_at_Γ_eV": {"r²SCAN+rVV10": 2.79, "PBE0-D3(BJ)": 4.3}}, "products": {"distances_Å": {"M–X": 1.87, "M–Y": 2.28, "Y–H": 2.87, "X–H": 1.03}, "Bader_charges": {"M": 2.4, "X": -2.01, "Y": -0.9, "H": 0.35}, "Y's_neighbours_Å": "H 1.35, Al 2.28, Al 2.44, Al 2.49, Al 2.92", "other_bonds_changed": {"made": {"Al–S(Y)": 2}, "parted": {"Al–N(X)": 1}}, "gap_at_Γ_eV": {"r²SCAN+rVV10": 2.85, "PBE0-D3(BJ)": 4.36}}, "atoms_about_M_at_the_top_Å": "Al(M) 0.00 0.00 0.00; N -1.53 0.91 -0.52; N 0.39 -1.00 1.52; N(X) 1.59 0.37 -0.97; H(H) 1.54 1.13 0.36; N -0.51 -1.72 -1.05; S(Y) 0.89 2.16 1.07; Al -0.73 -2.35 0.91; Al -2.03 -0.60 -1.57; Al 1.54 -1.43 -1.64; Al -0.95 2.64 -0.97; H 1.14 2.91 -0.03; Al 1.58 1.57 -2.47; N 2.45 -2.35 -0.37; Al 3.35 0.69 0.06; N 3.36 -0.20 1.75; N 1.17 1.14 3.48; N 0.64 0.58 -3.78; N -1.13 3.89 0.32; Al -1.25 3.50 2.21; N 4.35 -0.32 -1.08; Al 1.60 2.97 3.22; N 4.00 2.49 -0.05; N 0.17 4.16 3.18", "rates": {"25 °C": {"log10_prefactor_per_s": 13.9, "log10_rate_once_there_per_s": 2.5, "log10_rate_at_1_bar_per_s": -30.1, "its_range_over_the_methods": [-37.2, -21.9], "free_energy_of_reaction_eV": 1.29}, "400 °C": {"log10_prefactor_per_s": 13.5, "log10_rate_once_there_per_s": 8.5, "log10_rate_at_1_bar_per_s": -11.2, "its_range_over_the_methods": [-14.3, -7.5], "free_energy_of_reaction_eV": 1.99}, "900 °C": {"log10_prefactor_per_s": 13.4, "log10_rate_once_there_per_s": 10.5, "log10_rate_at_1_bar_per_s": -4.6, "its_range_over_the_methods": [-6.4, -2.5], "free_energy_of_reaction_eV": 2.89}}}}, {"cell": 3, "atoms_M_and_X": [10, 107], "chosen_for": "being typical", "outcome": "With the bond already open, the molecule falls apart. It was let go from a structure that the potential had relaxed with the molecule held together, which is no minimum, and which r²SCAN+rVV10 at 400 eV puts about 5.5 eV over the free gas. ", "over_the_free_gas_and_the_bare_film_eV": {"products": {"r²SCAN+rVV10": 4.44, "r²SCAN": 4.85, "rev-vdW-DF2": 4.38, "PBE0-D3(BJ)": 3.8}}, "r²SCAN+rVV10": {"zero-point_energies_to_add_eV": {"products": 0.2}, "bare_film": {"M's_neighbours_Å": "N 1.86, N 1.88, N 1.91, N 1.97", "X's_neighbours_Å": "Al 1.91, Al 1.91, Al 1.97, Al 1.99", "angles_at_X_from_M_degrees": [89, 107, 112], "distances_Å": {"M–X": 1.97}, "Bader_charges": {"M": 2.41, "X": -2.39}, "gap_at_Γ_eV": {"r²SCAN+rVV10": 2.61, "PBE0-D3(BJ)": 4.14}}, "products": {"distances_Å": {"M–X": 3.38, "M–Y": 2.25, "Y–H": 1.95, "X–H": 1.04}, "Bader_charges": {"M": 2.38, "X": -2.04, "Y": -1.02, "H": 0.36}, "Y's_neighbours_Å": "H 1.37, Al 2.25, Al 2.28, Al 2.36", "other_bonds_changed": {"made": {"Al–S(Y)": 2, "Al–N": 1}, "parted": {"Al–N": 1}}, "gap_at_Γ_eV": {"r²SCAN+rVV10": 1.86, "PBE0-D3(BJ)": 3.36}}, "atoms_about_M_in_the_products_Å": "Al(M) 0.00 0.00 0.00; N 0.22 -1.37 -1.16; N -0.42 -0.70 1.66; N 0.84 1.63 -0.42; S(Y) -1.81 0.39 -1.27; H(H) -1.74 1.65 0.21; H -1.08 0.81 -2.36; Al 2.15 0.92 -1.54; Al -2.23 -1.27 1.50; Al 0.87 -2.05 1.99; Al -1.69 -1.93 -1.68; Al -0.50 3.17 -0.55; N(X) -2.15 2.60 0.22; N -2.80 -2.07 -0.12; N -3.09 0.31 1.98; N -1.18 2.05 3.10; Al -2.66 2.12 1.97; Al -3.52 1.88 -0.98; N -2.63 -1.37 -3.16; N -4.67 0.46 -0.53; N -3.99 3.29 2.18; N -2.18 5.43 0.17; Al -3.79 4.46 0.79", "rates": {"25 °C": {"free_energy_of_reaction_eV": 5.15}, "400 °C": {"free_energy_of_reaction_eV": 5.86}, "900 °C": {"free_energy_of_reaction_eV": 6.78}}}}], "run_times": ["r²SCAN+rVV10 relaxation of the film alone, in VASP, 3 runs (108 atoms): 117 to 207 s each on 16 vCPUs (Intel Xeon).", "a search for the reaction's paths with the learned potential PET-MAD and D3(BJ), 3 runs (111 atoms): 2,282 to 5,483 s each on 8 vCPUs (AMD EPYC, Intel Xeon).", "r²SCAN+rVV10 search for the saddle and its two sides, in VASP, with the learned potential PET-MAD choosing the steps, 5 runs (111 atoms): 282 to 1,015 s each on 16 vCPUs (AMD EPYC, Intel Xeon).", "r²SCAN+rVV10 relaxation of the products, in VASP, with the learned potential PET-MAD choosing the steps, 5 runs (111 atoms): 130 to 240 s each on 16 vCPUs (AMD EPYC).", "single points in r²SCAN+rVV10, then rev-vdW-DF2, then r²SCAN, then PBE0-D3(BJ), in VASP, 13 runs (3 to 111 atoms): 213 to 1,377 s each on 16 vCPUs (AMD EPYC, Intel Xeon).", "r²SCAN+rVV10 vibrations of the reacting atoms, by finite differences, in VASP, 14 runs (108 to 111 atoms): 402 to 1,394 s each on 16 vCPUs (AMD EPYC, Intel Xeon).", "r²SCAN+rVV10 single points with no spin, opposed spins and as a triplet, in VASP, 7 runs (111 atoms): 303 to 902 s each on 16 vCPUs (AMD EPYC, Intel Xeon).", "r²SCAN+rVV10 relaxation of the film once the gas is taken out, in VASP, with the learned potential PET-MAD choosing the steps, 5 runs (108 atoms): 182 to 767 s each on 16 vCPUs (AMD EPYC).", "r²SCAN+rVV10 relaxation and vibrations of the free gas, in VASP (3 atoms): 383 s on 16 vCPUs (AMD EPYC)."]}